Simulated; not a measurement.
{"formula": "Zr3Pd2Zn", "space_group": "P4/mmm", "property": "optical response and colour of a metal", "method": {"name": "r²SCAN", "program": "dft", "known_error": "In our tests on 21 metals, its reflectance near 633 nm missed the measured one by 4 percentage points in the median, but by 19 to 28 in copper, TiN and AuAl₂, and in an earlier test by 38 in VN."}, "notes": ["The spectrum is that of independent particles, without local fields or spin–orbit coupling. The free electrons' damping isn't calculated, but taken as 0.1 eV. The transitions between bands are smeared by 0.1 eV, and their lifetimes, which would smooth peaks and dips, are left out.", "A reflectance is a flat surface's at normal incidence, and the colour is that of its mirror reflection in daylight. They and ε are means over polarisations. The film is free-standing and has that mean ε, and the sunlight is AM1.5G. The sphere is far smaller than the wavelength, and a value for a range is a mean over photon energy. The dip is the lowest clear local minimum from 390 to 750 nm, and its place is only rough.", "The lowest plasmon is taken as the first energy at which ε₁ rises through zero with an ε₂ under 2, or under 5 if that zero is sharp. The strongest peak of energy loss can lie far higher. Over 8 eV ε₁ often grazes zero, so the plasmon can be many eV wide, and another zero could have counted. Its energy hasn't been tested against measurement."], "values": {"unscreened_plasma_energy_of_free_electrons_eV": 4.28, "least_unscreened_plasma_energy_over_polarisations_eV": 3.76, "polarisation_of_plasmon_and_onset": "across c", "lowest_plasmon_eV": 12.65, "interband_onset_eV": null, "reflectance_percent": {"450 nm": 44, "550 nm": 57, "633 nm": 62, "650 nm": 63}, "permittivity_at_633_nm": {"ε1": -7.6, "ε2": 16}, "dip_in_reflectance": {"wavelength_nm": 400, "reflectance_percent": 32}, "interband_ε2": {"0.5 eV": 108, "0.75 eV": 65, "1 eV": 31, "1.25 eV": 28, "1.5 eV": 21, "2 eV": 15, "3 eV": 7.1, "5 eV": 10}, "plasmonic_quality_−ε1/ε2_at_633_nm": 0.47, "colour_CIELAB": {"L*": 80, "a*": -1, "b*": 13, "C*": 13}, "sunlight_absorbed_by_an_opaque_piece_percent": 37, "daylight_through_a_10_nm_film_percent": 33, "width_of_hyperbolic_range_eV": 0.0, "absorption_of_a_small_sphere_in_water_um2_per_um3": {"400 to 700 nm": 24, "700 to 1350 nm": 4.9}, "mean_interband_ε2_from_800_to_2500_nm": 46}, "structure": {"cell": {"a": 3.42, "c": 9.479}, "sites": [["Zr", "1a", 0, 0, 0], ["Zr", "2g", 0, 0, 0.335], ["Pd", "2h", 0.5, 0.5, 0.1664], ["Zn", "1d", 0.5, 0.5, 0.5]], "relaxed_in": "r²SCAN", "starting_structure": "a calculated one from the Alexandria database"}, "ground_state": {"method": "r²SCAN", "program": "dft", "energy_above_hull_meV_per_atom": 75, "magnetic_order": "none"}, "notes_on_the_results": {"notes": ["The free electrons' plasma energy is 4.28 eV (4.5 across c and 3.8 along c). The plasmon is given for light polarised across c, where the crystal conducts best. That polarisation's ε₁ first rises through zero at 2.89 eV, but with an ε₂ of 7.2 that is too damped to count as a plasmon. The lowest zero that is sharp, or has little loss, is the plasmon at 12.65 eV.", "Up to 8 eV, the mean ε₂ of the transitions between bands has a local peak of 12 at 4.2 eV. For light polarised across c, the ε₂ of the transitions between bands is already over 1 at 0.3 eV, the lowest energy that is looked at, so no onset is given. A clear window, in which it stays under 1 just above the plasmon, is looked for only where the plasmon lies under 5 eV.", "At 633 nm, depending on the polarisation, it reflects 61% across c and 65% along c, a contrast of 4 points.", "Between 0.5 and 5 eV, a small sphere of it in water absorbs with its most prominent peak at 2.81 eV, where its cross-section for each volume is 36 μm² per μm³ and ε is −1.9 + 7.7i for the polarisation that absorbs most. By 5 eV that cross-section has risen further, to 46. The sphere's plasmon needs ε₁ near −3.5 and a small ε₂.", "From 4.30 eV to 5.15 eV, ε₁ is negative for one polarisation and positive for another, and that is the widest of several such stretches. But to count as hyperbolic it has to be larger in size than ε₂ in both, and no such range is 0.05 eV wide. Within that stretch it comes nearest at 4.38 eV, where ε is 1.8 + 10i across c and −2.8 + 15i along c."]}, "run_times": {"this_property": ["r²SCAN single point with independent-particle optics (6 atoms, 588 k-points, 147-point k-mesh for the optics, 102 bands, k·p interpolation between the k-points): 31 s on 4 vCPUs (AMD EPYC)."]}}